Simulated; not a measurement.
{"material": "amorphous Si₅₀Al₂₄B₁₇Mg₉ oxide", "family": "silicate glasses and oxynitrides", "design": {"base": "Si", "second": "Al", "second_percent": 24, "third": "B", "third_percent": 17, "fourth": "Mg", "fourth_percent": 9, "nitrogen": 0}, "nominal_atomic_percent": {"Al": 8.87, "B": 6.28, "Mg": 3.33, "O": 63.03, "Si": 18.48}, "method": "One cell of this glass, which learned potentials quenched from the melt and DFT then relaxed. One cell's values scatter about the glass's. Springs kept the hot anions from pairing. So fast a quench leaves more disorder than a real glass has, and the composition may really crystallise or unmix. VASP then calculated the cells in r²SCAN+rVV10 at one k-point, without spin. A cell counts as relaxed if no force is over 0.15 eV/Å. A learned potential proposes how the ions follow a strain or a field, and directions in which it slides are pinned. That can leave one cell's modulus a fifth too high. The moduli are Voigt's averages, an upper bound. Neighbours are counted within 1.32 times the cation's usual distance to its three nearest anions, and their means are over the cations. The mean bond length averages each kind of bond's median. The formation energy is from the elements' crystals and molecules, whose runs had their own cutoff and k-meshes, with no correction. The electrons' responses are plain r²SCAN's. The spectrum is of independent electrons on a finer mesh, with the empty bands raised by HSE06's shift. Tauc's line is fitted where α is 30,000 to 200,000 per cm, and no gap is given where it ends well below the cells' lowest transitions. The index is at 633 nm, from ε∞ in a finite field, with that spectrum's dispersion.", "check_against_measurements": {"summary": "Against measurements on dense films and bulk glasses of oxides and oxynitrides, this method's mean error, and its root-mean-square error in a change, were: density 1% low and 5% (45 cases); Young's modulus 18% low and 21% (29 cases); index 1% high and 3% (34 cases); dielectric constant κ 3% low and 37% (76 cases); Tauc gap 13% low and 23% (31 cases, and 1 with no value). Over amorphous materials of all sorts, they were 1% high and 2% for 50 bond lengths, and 1% high and 13% for 53 coordination numbers. No formation energy or thermal conductivity was compared.", "properties": {"density": {"bar": "met", "least_change_taken_as_resolved": "12%"}, "Young's modulus": {"bar": "missed, with an error in a change of 21% (23% among films), against a bar of 11% and 64% for predicting no change", "least_change_taken_as_resolved": "26%"}, "refractive index": {"bar": "missed, with an error in a change of 4.1% among films, against a bar of 3.5% and 19% for predicting no change", "least_change_taken_as_resolved": "7%"}, "dielectric constant κ": {"bar": "missed, with an error in a change of 37% (45% among films), against a bar of 15% and 90% for predicting no change", "least_change_taken_as_resolved": "57%"}, "Tauc gap": {"bar": "missed, with an error in a change of 23%, against a bar of 9% and 39% for predicting no change", "least_change_taken_as_resolved": "26%"}, "mean bond length": {"bar": "missed, with an error in a change of 2.7% among films, against a bar of 2% and 22% for predicting no change", "least_change_taken_as_resolved": "4%"}, "mean coordination number": {"bar": "missed, with an error in a change of 13% (15% among films), against a bar of 10% and 69% for predicting no change", "least_change_taken_as_resolved": "17%"}}}, "atoms_in_the_cell": {"Al": 9, "B": 7, "Mg": 3, "O": 65, "Si": 19}, "density_g_per_cm3": 2.469, "youngs_modulus_gpa": 89.288, "mean_coordination": 3.921, "mean_bond_length_angstrom": 1.663, "formation_energy_ev_per_atom": -2.914, "static_dielectric_constant": 5.557, "refractive_index": 1.538, "tauc_gap_ev": 6.415, "bulk_modulus_gpa": 61.627, "shear_modulus_gpa": 35.473, "electronic_dielectric_constant": 2.337, "hse06_gap_between_levels_at_gamma_ev": 5.675, "failures": [], "structure_from_the_learned_potential": {"cubic_cell_side_angstrom": 10.996, "positions_angstrom": {"Al": [[4.491, 1.531, 8.198], [10.841, 8.157, 4.703], [6.339, 0.02, 9.945], [10.353, 4.734, 2.927], [10.195, 8.619, 9.588], [2.363, 3.665, 3.173], [5.858, 2.93, 10.937], [3.417, 9.14, 3.653], [5.065, 8.387, 6.382]], "B": [[5.831, 5.711, 10.735], [7.918, 7.561, 8.372], [5.662, 6.339, 5.021], [0.422, 6.927, 7.482], [7.732, 3.484, 3.348], [8.061, 1.655, 0.522], [9.03, 2.67, 8.339]], "Mg": [[5.901, 10.805, 5.109], [3.367, 5.61, 0.454], [8.489, 4.791, 0.711]], "O": [[4.97, 5.847, 3.943], [2.882, 8.99, 10.163], [2.397, 1.851, 2.072], [2.845, 7.525, 3.996], [0.731, 3.81, 2.641], [1.176, 1.025, 9.374], [5.644, 0.98, 3.649], [0.175, 0.691, 2.775], [2.515, 10.638, 3.587], [9.716, 9.86, 1.703], [0.551, 9.589, 5.434], [0.565, 5.646, 7.941], [5.77, 9.38, 10.246], [0.712, 6.881, 6.074], [4.874, 2.198, 1.33], [7.096, 5.849, 10.98], [9.639, 1.71, 9.105], [1.661, 2.131, 4.329], [1.584, 6.026, 0.067], [7.999, 2.862, 4.543], [1.391, 1.0, 6.505], [1.348, 9.684, 1.14], [9.56, 3.912, 8.208], [4.42, 9.454, 5.12], [7.267, 0.599, 0.308], [5.086, 4.527, 10.851], [4.364, 8.471, 8.157], [8.461, 7.222, 7.158], [10.13, 5.797, 1.558], [5.599, 1.251, 6.848], [10.182, 1.776, 5.41], [3.519, 0.072, 0.5], [7.253, 10.94, 8.456], [0.228, 8.113, 2.98], [10.578, 10.713, 7.641], [2.897, 2.569, 10.68], [10.575, 5.524, 4.457], [8.725, 0.517, 3.517], [7.818, 0.573, 5.878], [6.554, 7.386, 8.481], [7.624, 2.954, 0.194], [4.912, 6.788, 10.402], [5.532, 1.762, 9.654], [7.859, 2.452, 7.689], [4.942, 6.705, 6.108], [2.07, 9.682, 7.593], [10.344, 10.264, 10.099], [0.13, 7.963, 8.24], [9.126, 8.19, 4.873], [0.942, 3.592, 9.376], [7.021, 6.557, 4.922], [3.099, 2.548, 8.133], [2.307, 5.09, 4.671], [10.716, 7.885, 0.244], [0.741, 3.766, 6.127], [3.982, 3.123, 3.657], [6.49, 3.414, 2.8], [6.74, 8.931, 6.027], [8.701, 4.122, 2.652], [10.151, 5.425, 10.169], [9.275, 1.526, 1.156], [4.037, 10.956, 8.73], [3.084, 5.241, 2.345], [3.742, 8.858, 1.88], [8.601, 8.058, 9.396]], "Si": [[3.224, 9.61, 8.692], [0.899, 10.43, 6.728], [2.019, 2.414, 9.305], [2.913, 9.567, 0.719], [5.248, 2.383, 3.08], [10.661, 0.448, 9.093], [7.154, 1.038, 7.314], [1.681, 0.904, 3.216], [5.468, 8.04, 9.463], [9.697, 0.383, 2.23], [8.714, 1.449, 4.828], [7.858, 7.74, 5.717], [3.367, 6.054, 3.732], [0.833, 5.266, 5.41], [3.404, 1.601, 0.848], [0.723, 2.204, 5.66], [0.062, 6.224, 0.324], [0.017, 8.894, 1.612], [10.819, 4.621, 8.918]]}}, "structure_relaxed_by_dft": {"cubic_cell_side_angstrom": 10.974, "positions_angstrom": {"Al": [[4.505, 1.498, 8.169], [10.793, 8.249, 4.663], [6.383, 10.972, 9.971], [10.325, 4.76, 2.983], [10.211, 8.609, 9.584], [2.325, 3.617, 3.231], [5.829, 2.899, 10.927], [3.449, 9.109, 3.606], [5.034, 8.378, 6.381]], "B": [[5.832, 5.703, 10.708], [7.917, 7.597, 8.369], [5.631, 6.298, 5.068], [0.354, 7.063, 7.268], [7.697, 3.486, 3.435], [8.068, 1.66, 0.55], [9.005, 2.635, 8.336]], "Mg": [[5.899, 10.758, 5.099], [3.398, 5.57, 0.552], [8.357, 4.756, 0.87]], "O": [[4.913, 5.79, 4.015], [2.827, 8.967, 10.123], [2.358, 1.863, 2.047], [2.836, 7.522, 3.959], [0.69, 3.78, 2.732], [1.178, 1.157, 9.324], [5.643, 0.94, 3.63], [0.185, 0.629, 2.758], [2.553, 10.599, 3.528], [9.68, 9.823, 1.666], [0.473, 9.725, 5.339], [0.399, 5.624, 7.42], [5.706, 9.383, 10.245], [0.673, 7.132, 5.91], [4.845, 2.186, 1.338], [7.106, 5.837, 10.928], [9.603, 1.703, 9.144], [1.671, 2.064, 4.32], [1.651, 6.04, 0.119], [7.991, 2.811, 4.592], [1.469, 0.977, 6.529], [1.347, 9.627, 1.165], [9.544, 3.872, 8.154], [4.42, 9.413, 5.087], [7.295, 0.583, 0.347], [5.088, 4.514, 10.875], [4.352, 8.467, 8.146], [8.463, 7.227, 7.155], [10.13, 5.601, 1.404], [5.616, 1.155, 6.841], [10.193, 1.671, 5.409], [3.448, 0.098, 0.454], [7.275, 10.86, 8.475], [0.168, 8.032, 2.954], [10.566, 10.722, 7.637], [2.886, 2.642, 10.652], [10.48, 5.394, 4.602], [8.702, 0.501, 3.493], [7.837, 0.499, 5.878], [6.553, 7.405, 8.487], [7.591, 2.952, 0.236], [4.902, 6.772, 10.384], [5.531, 1.697, 9.656], [7.84, 2.392, 7.687], [4.921, 6.689, 6.159], [2.022, 9.566, 7.522], [10.458, 10.248, 10.092], [0.145, 7.893, 8.252], [9.074, 8.211, 4.841], [1.067, 3.767, 9.166], [6.991, 6.528, 4.951], [3.195, 2.61, 8.097], [2.244, 5.124, 4.821], [10.693, 7.842, 0.245], [0.771, 3.64, 6.172], [3.952, 3.071, 3.694], [6.465, 3.393, 2.856], [6.714, 8.909, 6.044], [8.637, 4.208, 2.774], [10.316, 5.638, 9.857], [9.293, 1.549, 1.166], [3.899, 10.954, 8.657], [3.026, 5.183, 2.441], [3.779, 8.848, 1.834], [8.591, 8.142, 9.376]], "Si": [[3.165, 9.571, 8.646], [0.892, 10.422, 6.697], [2.071, 2.514, 9.227], [2.9, 9.549, 0.699], [5.219, 2.35, 3.094], [10.679, 0.483, 9.091], [7.17, 0.958, 7.311], [1.688, 0.872, 3.185], [5.442, 8.036, 9.451], [9.681, 0.364, 2.215], [8.718, 1.393, 4.831], [7.838, 7.731, 5.714], [3.298, 6.016, 3.827], [0.752, 5.234, 5.604], [3.364, 1.626, 0.823], [0.749, 2.129, 5.658], [0.106, 6.189, 0.237], [0.002, 8.847, 1.596], [10.828, 4.666, 8.683]]}}, "run_times": ["melt and quench on the learned potential PET-MAD-S 1.6 (with VASP's single points, to correct its pressure), 6 runs (97 to 103 atoms): 3,568 to 6,726 s each on 4 vCPUs (AMD EPYC, Intel Xeon).", "r²SCAN+rVV10 relaxation in VASP, 6 runs (97 to 103 atoms): 281 to 824 s each on 16 vCPUs (AMD EPYC).", "r²SCAN response to a field in VASP, 4 runs (97 to 103 atoms): 1,480 to 1,674 s each on 16 vCPUs (AMD EPYC, Intel Xeon).", "r²SCAN response to a field in VASP (again, by damped steps, as the Born charges had missed their sum rule) (103 atoms): 1,852 s on 16 vCPUs (AMD EPYC).", "r²SCAN+rVV10 force constants in VASP, 4 runs (97 to 103 atoms): 469 to 859 s each on 16 vCPUs (AMD EPYC, Intel Xeon).", "r²SCAN+rVV10 elastic constants in VASP, 5 runs (97 to 103 atoms): 669 to 1,261 s each on 16 vCPUs (AMD EPYC, Intel Xeon).", "HSE06 levels in VASP, 4 runs (97 to 103 atoms): 132 to 169 s each on 16 vCPUs (AMD EPYC, Intel Xeon).", "r²SCAN optical spectrum in VASP, 4 runs (97 to 103 atoms): 477 to 687 s each on 16 vCPUs (AMD EPYC, Intel Xeon).", "r²SCAN+rVV10 elastic constants in VASP, with no result: 811 s on 16 vCPUs (AMD EPYC)."]}